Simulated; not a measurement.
{"formula": "C6H9NO3", "space_group": "Pca2_1", "property": "refractive index and optical absorption", "method": {"name": "r²SCAN+rVV10 by independent particles, moved to HSE06's gap, without excitons, local fields, phonons or spin–orbit coupling", "program": "dft", "known_error": "In our tests on three crystals of molecules or rare-gas atoms the refractive index was 6 to 9% too high, partly because their relaxed cells are denser than the measured ones."}, "notes": ["The onsets rest on HSE06's gap, which is too narrow in such crystals, and leave out excitons, which lower a real edge and so take back much of that error, or reverse it. In our two tests, that gap lay 0.3 and 0.4 eV above the measured edge of absorption.", "Coordinates of k are in the reciprocal axes of the conventional cell.", "The remaining notes are on the crystal's structure and ground state.", "In a crystal of molecules, the gap in r²SCAN+rVV10 was typically 35 to 45% narrower than by G₀W₀ in our tests."], "values": {"refractive_index_at_long_wavelengths": 1.59, "electronic_permittivity": 2.53, "refractive_index_at_589_nm": 1.61, "refractive_index_at_589_nm_by_polarisation": {"along a": 1.61, "along b": 1.58, "along c": 1.62}, "birefringence_at_long_wavelengths": 0.035, "birefringence_at_589_nm": 0.039, "abbe_number": 59, "onset_of_direct_absorption_at_1_per_μm_eV": 6.23, "onset_above_band_gap_eV": 0.03, "onset_of_direct_absorption_at_10_per_μm_eV": 6.46, "direct_absorption_at_589_nm_per_μm": 0, "efficiency_of_an_ideal_solar_cell_0.5_μm_thick_by_direct_absorption_percent": 0.0}, "structure": {"cell": {"a": 8.628, "b": 9.992, "c": 7.579}, "sites": [["C", "4a", -0.0014, 0.1732, 0], ["C", "4a", 0.0041, 0.7969, 0.697], ["C", "4a", 0.0359, 0.3015, 0.8962], ["C", "4a", 0.0487, 0.2754, 0.7008], ["C", "4a", 0.1523, 0.8911, 0.4387], ["C", "4a", 0.1419, 0.5725, 0.2391], ["H", "4a", 0.027, 0.8882, 0.7717], ["H", "4a", 0.0957, 0.1057, 0.9721], ["H", "4a", 0.0957, 0.7255, 0.73], ["H", "4a", 0.1059, 0.244, 0.2423], ["H", "4a", 0.1376, 0.5589, 0.5083], ["H", "4a", 0.1459, 0.343, 0.943], ["H", "4a", 0.153, 0.9114, 0.2968], ["H", "4a", 0.169, 0.9863, 0.5062], ["H", "4a", 0.2512, 0.8268, 0.4685], ["O", "4a", 0.0604, 0.6469, 0.1144], ["O", "4a", 0.1311, 0.2002, 0.6225], ["O", "4a", 0.2471, 0.4989, 0.1935], ["N", "4a", 0.0859, 0.5984, 0.3986]], "relaxed_in": "r²SCAN+rVV10", "starting_structure": "a measured one from the Crystallography Open Database"}, "ground_state": {"method": "r²SCAN+rVV10", "program": "dft", "energy_above_hull_meV_per_atom": 141, "magnetic_order": "none"}, "notes_on_the_results": {"notes": ["Every transition is moved up by 1.15 eV, which makes the least direct gap 6.23 eV, as in HSE06. The band gap in HSE06 is 6.20 eV, and without phonons nothing is absorbed between the two.", "The transition across r²SCAN+rVV10's least direct gap, at a point near k = (0, 0.39, 0), is weak: its Kane energy 2|p|²/m is 0.45 eV, as a mean over polarisations (0.00 along a, 0.01 along b and 1.3 along c). The first transition at that point whose mean Kane energy is 1 eV or more lies 1.63 eV higher.", "Some polarisation reaches 1 per μm at 6.23 eV, and at 6.40 eV all of them do, a spread of 0.17 eV. By axis, it is first reached at 6.34 eV along a, 6.40 eV along b and 6.23 eV along c.", "Up to 13 eV, the mean ε₂, smoothed by 0.1 eV, has peaks of 1.2 at 6.6 eV and 3.9 at 8.0 eV.", "The remaining notes are on the crystal's structure and ground state.", "Its volume ends 8% smaller than in the measured structure from which it began. The calculation leaves out thermal and zero-point expansion."]}, "run_times": {"this_property": ["HSE06 single point with band energies (76 atoms, 8 k-points, bands at 5 k-points): 69 s on 16 vCPUs (Intel Xeon).", "r²SCAN+rVV10 single point with independent-particle optics (76 atoms, 36 k-points, 281 bands, k·p interpolation between the k-points): 91 s on 16 vCPUs (Intel Xeon).", "r²SCAN+rVV10 single point with independent-particle optics (76 atoms, 36 k-points, 1 k-point for the optics, 117 empty bands): 35 s on 16 vCPUs (Intel Xeon).", "Together these used 52 vCPU-minutes."]}}